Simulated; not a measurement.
{"formula": "Sc2CoAl4Si2", "space_group": "I4/mmm", "property": "Bader charges", "method": {"name": "r²SCAN, with Bader's analysis of the density", "program": "our DFT code", "known_error": "In our tests on over 100 crystals, our DFT code's and VASP's mean charges of an element differed by 0.01 e in the median, and by about 0.3 e at most, in perchlorates, where our DFT code's match a calculation with all the electrons."}, "notes": ["A Bader charge is not an oxidation state: in a salt it's usually smaller, and in an alloy it also counts how the atoms share the space.", "Our own script averages the atoms' charges, and gives any maximum of the density on a bond between two like atoms of a non-metal or metalloid to those atoms.", "Electrons between the atoms, as in an electride, count as an atom's unless the density has a maximum there."], "structure": {"cell": {"a": 3.982, "c": 18.627}, "sites": [["Sc", "4e", 0, 0, 0.1857], ["Co", "2a", 0, 0, 0], ["Al", "8g", 0, 0.5, 0.0694], ["Si", "4e", 0, 0, 0.333]], "relaxed_in": "r²SCAN", "starting_structure": "a calculated one, made by putting other elements into a structure from the Materials Project or the Crystallography Open Database and relaxing it with the learned potential PET-OMat"}, "values": {"mean_charges_e": {"Sc": 1.48, "Co": -4.72, "Al": 1.63, "Si": -2.38}, "mean_basin_volumes_Å3": {"Sc": 11.8, "Co": 31.8, "Al": 7.9, "Si": 30.4}}, "ground_state": {"method": "r²SCAN", "program": "our DFT code", "energy_above_hull_meV_per_atom": 0, "magnetic_order": "none"}, "run_times": {"this_property": ["Our DFT code, r²SCAN single point with Bader charges (9 atoms, 675 k-points): 24 s on 4 vCPUs (AMD EPYC)."]}}